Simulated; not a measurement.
{"step": "SiI3OC(CH3)(CHC(CH3)(O))* → acac* + SiI3*", "abbreviations": {"acac": "acetylacetonate, C5H7O2"}, "face": "CoSi₂(110)", "about": "Part of a network of reactions for the thermal atomic layer deposition of CoSi2 on itself. The slab was cut from the crystal at rev-vdW-DF2's lattice (a = 5.349 Å), and is 7.6 Å thick, with its lowest 60% of atoms held and Co and Si outermost. In rev-vdW-DF2 its surface energy is 16% above that of the lowest face that was tried, (111), at chemical potentials midway between those of the film's equilibria with its two neighbouring solids. In rev-vdW-DF2's tests of this slab with Cl, CO and an adatom, a finer k-mesh than the energies' moved an energy of adsorption by up to 0.03 eV (1.8%), a wider cell (where the site was the same) by 0.02 eV (1.3%), and more held layers by 0.03 eV (1.8%), where the percentages are of those energies' mean size.", "method": "Plane-wave PAW DFT in our DFT code. rev-vdW-DF2 made the structures and vibrations, from starts that learned potentials proposed, and r²SCAN+rVV10, optB88-vdW and RPBE are single points on those structures. optB88-vdW is close kin to rev-vdW-DF2, so their agreement shows little, and RPBE has no dispersion, so it binds large fragments too weakly. A star marks what is adsorbed. Each fragment is alone in its cell on a clean face, where a film that grows is crowded and rough. Energies are electronic, with no zero-point energy unless they say so. The slab is Co40Si80, with its lowest 72 atoms held, in a cell of 1.62 nm² by 27.5 Å, with a dipole correction. Its k-mesh is 2×2 shifted for structures and 2×2 shifted for energies, which are extrapolated from a Gaussian smearing of 0.2 eV. Each energy had a search for lower electronic states. rev-vdW-DF2's also tested for a magnet, and the other methods have spin only where it found one. Wavenumbers are with the slab held still, so by the reduced mass the stretch of a bond to one of its atoms is too low, by up to about half where that atom is much the lighter. Reactants and products are each at their lowest found, and apart, from runs that aren't among those timed here. For a metal complex that any cycle doses, a whole silane, H2, O2, O3 and N2O, that is only among the forms in which it lands from the gas. Free molecules and solids were relaxed in rev-vdW-DF2 too, in cells and meshes of their own, and each method has one cutoff for them and the slab. Atoms count as bonded within 1.22 times the sum of their covalent radii plus 0.1 Å, and hollows of different stacking aren't told apart.", "search": "The learned potential PET-MAD began 18 scans and 40 guesses with the bonds half made, and refined the lowest, which it also tried at 24 other places. Another learned potential climbed from 32 copies of the lowest tops. DFT tried 3 of the lowest paths, and a lower one may exist. Moves between sites and conformers are taken to be faster than the step. One calculator jumped between all these structures, which is the likely cause of any warning on its trajectory's energy.", "known_errors": ["Against 15 barriers of small molecules on Ru, Rh, Ir and NiAl, derived from measurements (three are those of functionals that match molecular beams, one of them RPBE), the mean absolute error was 0.41 eV (46% of the mean size) in rev-vdW-DF2, 0.50 (55%) in r²SCAN+rVV10, 0.35 (39%) in optB88-vdW and 0.16 (18%) in RPBE. On average rev-vdW-DF2 put the 7 from the gas 0.56 eV (77%) too low, the 5 splittings on the surface 0.29 eV (31%) too low and the 3 recombinations 0.28 eV (22%) too high. In rev-vdW-DF2, 29 differences between them of over 0.2 eV (0.87 on average) were 58% off, and 86% had the right sign. So rev-vdW-DF2 missed our pass mark (0.2 eV and 25%, with differences under 50% off and 85% right in sign). RPBE met it. Trends between faces are barely tested. No measured case had a halogen, a precursor or a large ligand, or was on Mo or a silicide.", "A random 162 steps were searched again on PET-MAD alone, about three times as hard and from another seed. In rev-vdW-DF2 its top was over 0.1 eV lower (about 14% of a typical barrier) in 24, and that much higher in 11. Only 10 of the lower ones were converged saddles that lead to the products, and those were at most 0.5 eV lower.", "As a test of the program alone, VASP made r²SCAN+rVV10 single points on the same structures for 1099 steps of smaller fragments without spin. Its barriers differed from our DFT code's by a mean 0.004 eV (0.6% of their mean size), and by at most 0.03."], "outcome": "The top is a saddle that was converged on DFT's forces, with a negative curvature along its mode. DFT relaxations from its two sides gave the structures before and after it. Those could stop at 0.05 eV/Å, so either may be a shelf and no true minimum.", "reaction_energy_eV": {"rev-vdW-DF2": -1.09, "r²SCAN+rVV10": -1.03, "optB88-vdW": -1.07, "RPBE": -1.22, "range": "0.19 eV, 17% of their mean size (0.06 eV without RPBE)", "signs": "agree"}, "in_rev-vdW-DF2": {"apart": {"SiI3OC(CH3)(CHC(CH3)(O))*": "C to 1 Co (×2); O to 1 Si; C to 1 Si; I to 1 Co (×2)", "acac*": "C to 1 Si; O to 1 Si (×2); C to 1 Co (×2)", "SiI3*": "I to 1 Co; Si to 1 Co and 1 Si; I to 1 Si"}, "along_the_path": {"before": {"eV_against_the_top_on_the_structures_mesh": -0.51, "parting_O14–Si15_Å": 1.62, "bonded": "C to 1 Co (×2); O to 1 Si; C to 1 Si; I to 1 Co (×2)"}, "top": {"eV_against_the_top_on_the_structures_mesh": 0.0, "parting_O14–Si15_Å": 2.01, "bonded": "C to 1 Co (×2); O to 1 Si (×2); C to 1 Si; I to 1 Co (×2)"}, "after": {"eV_against_the_top_on_the_structures_mesh": -0.41, "parting_O14–Si15_Å": 3.02, "bonded": "C to 1 Co (×2); O to 1 Si (×2); C to 1 Si; I to 1 Co (×2)"}}, "at_the_top": {"bonds_to_the_slab_Å": {"C5–Co(s)": [2.28], "O6–Si(s)": [1.73], "C7–Co(s)": [2.23], "C9–Si(s)": [1.93], "O14–Si(s)": [1.85], "I16–Co(s)": [2.61], "I17–Co(s)": [2.61]}, "own_bonds_Å": {"C1–C5": 1.5, "C5–O6": 1.39, "C5–C7": 1.4, "C7–C9": 1.51, "C9–C10": 1.52, "C9–O14": 1.47, "O14–Si15": 2.01, "Si15–I16": 2.66, "Si15–I17": 2.6, "Si15–I18": 2.64}, "bader_charge_e": -2.05, "bader_charges_e": {"C1": 0.03, "C5": 0.43, "O6": -1.31, "C7": -0.13, "C9": -0.14, "C10": 0.0, "O14": -1.33, "Si15": 1.1, "I16": -0.26, "I17": -0.24, "I18": -0.37}, "work_function_eV": {"clean": 5.1, "with_it": 4.99}, "d_band_centre_of_the_bonded_atoms_when_clean_eV": -1.16, "largest_move_of_a_slab_atom_Å": 0.37, "wavenumbers_cm-1": "61i 17 35 36 41 46 74 97 100 100 130 148 174 201 207 215 238 249 260 286 305 324 341 378 425 460 548 583 686 737 819 860 909 995 998 1025 1060 1119 1135 1306 1347 1355 1411 1412 1420 1425 1487 2890 2925 2957 2980 3006 3030 3041", "structure_Å": "C1 0.00 0.00 3.01; H2 1.05 -0.10 3.33; H3 -0.35 -0.96 2.61; H4 -0.62 0.23 3.90; C5 -0.19 1.11 2.02; O6 -1.46 1.13 1.46; C7 0.67 2.21 2.04; H8 1.55 2.03 2.66; C9 0.56 3.68 1.67; C10 1.41 4.52 2.61; H11 1.10 4.38 3.67; H12 1.33 5.59 2.35; H13 2.47 4.23 2.53; O14 -0.81 4.21 1.61; Si15 -1.59 4.82 3.36; I16 -1.46 7.40 2.71; I17 -4.02 4.27 2.61; I18 -1.60 4.79 5.99; Co(s) 1.05 1.16 0.10; Si(s) -1.23 0.32 -0.05; Si(s) 1.18 3.53 -0.14; Si(s) -1.38 4.97 0.02; Co(s) -1.41 7.33 0.11; Co(s) -3.60 4.32 0.03"}}, "notes": ["SiI3OC(CH3)(CHC(CH3)(O))* is taken as it lands from the gas, with no full bond from its Si to the slab. A form with one may be much lower, and may be the one in which it lands on another face.", "Whatever has over nine atoms other than H is in a wider cell than the rest. Each energy is taken against its own cell's clean slab.", "In RPBE the reactant lies above the free molecule at this structure, so that method's rates here mean little."], "run_times": ["a search for a fragment's poses with the learned potential PET-MAD (138 atoms): 2,775 s on 16 vCPUs (Intel Xeon).", "a search for a step's saddles with the learned potential PET-MAD (138 atoms): 4,142 s on 16 vCPUs (Intel Xeon).", "rev-vdW-DF2 search for a saddle and its ends in our DFT code, with the learned potential PET-MAD choosing the steps, 2 runs (138 atoms): 1,047 to 15,067 s each on 16 vCPUs (Intel Xeon).", "rev-vdW-DF2 relaxation of a slab in our DFT code (120 atoms): 55 s on 16 vCPUs (AMD EPYC).", "rev-vdW-DF2 single point on a slab in our DFT code, with a search for lower electronic states, 3 runs (120 to 138 atoms): 70 to 581 s each on 16 vCPUs (AMD EPYC, Intel Xeon).", "r²SCAN+rVV10 single point on a slab in our DFT code, with a search for lower electronic states, 2 runs (120 to 138 atoms): 239 to 271 s each on 16 vCPUs (AMD EPYC).", "optB88-vdW single point on a slab in our DFT code, with a search for lower electronic states, 2 runs (120 to 138 atoms): 33 to 61 s each on 16 vCPUs (AMD EPYC).", "RPBE single point on a slab in our DFT code, with a search for lower electronic states, 2 runs (120 to 138 atoms): 49 to 169 s each on 16 vCPUs (AMD EPYC, Intel Xeon).", "searches for saddles and their ends with a learned potential, and not DFT (138 atoms): 27 s on one shared H100.", "rev-vdW-DF2 force constants of an adsorbate by finite differences in our DFT code, 3 runs (138 atoms): 1,535 to 4,138 s each on 16 vCPUs (AMD EPYC, Intel Xeon)."]}